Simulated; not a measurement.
{"formula": "La4CoSn8", "space_group": "Pmm2", "property": "Mössbauer parameters", "of": {"nucleus": "119Sn"}, "method": {"name": "r²SCAN", "program": "dft", "known_error": "In our tests its isomer shifts missed 27 measured ones by 0.12 mm/s on average, and its splittings were typically a quarter off, and too large for tin(II)."}, "notes": ["The parameters are for atoms at rest. Velocities are for the γ ray of 23.87 keV. The splitting has the sign of eQVzz, for the excited level's tabulated quadrupole moment Q of −132 mb (Stone, IAEA, INDC(NDS)-0833, 2021). A site's number counts its element's sites in the structure's order.", "The hyperfine field rests on the calculated magnetic order, leaves out its orbital and dipolar parts, and isn't given as a value. At Sb in Pd₂MnSb it was 15% too large (Phys. Rev. C 13, OSTI 7362589).", "The isomer shift is against CaSnO₃ or SnO₂, from the density at the nucleus by a straight line that is fitted to the measured shifts of 27 sites. How well it ranks similar crystals hasn't been tested.", "Spin–orbit coupling is left out, which can move the gradients at and beside Sn. In our tests it moved some heavy elements' by next to nothing, and Bi's in Bi₂Se₃ by over half.", "The gradients are those of the magnetic state, whose order, uneven filling of the orbitals or slight distortion can give a site a gradient or an asymmetry that the structure's symmetry forbids.", "Where the asymmetry is near 1, the signs and Vzz's axis say little.", "The remaining notes are on the crystal's structure and ground state.", "r²SCAN puts the magnetic metals Cr, Fe and Co too low in energy beside many of their compounds, so one that has been made can seem unstable, most of all where that element is among its competing phases.", "r²SCAN can give a metal moments that are too large, or that the real one lacks, and can choose the wrong order."], "values": {"sites": {"Sn1": {"isomer_shift_mm_per_s": 2.24, "quadrupole_splitting_mm_per_s": 1.92, "Vzz_1e21_V_per_m2": -23.2, "asymmetry": 0.06, "Vzz_axis": "along c", "contact_hyperfine_field_T": null}, "Sn2": {"isomer_shift_mm_per_s": 1.87, "quadrupole_splitting_mm_per_s": 0.68, "Vzz_1e21_V_per_m2": -7.36, "asymmetry": 0.88, "Vzz_axis": "along b", "contact_hyperfine_field_T": null}, "Sn3": {"isomer_shift_mm_per_s": 2.2, "quadrupole_splitting_mm_per_s": 1.47, "Vzz_1e21_V_per_m2": -16.7, "asymmetry": 0.62, "Vzz_axis": "along b", "contact_hyperfine_field_T": null}, "Sn4": {"isomer_shift_mm_per_s": 2.02, "quadrupole_splitting_mm_per_s": -2.23, "Vzz_1e21_V_per_m2": 24.5, "asymmetry": 0.78, "Vzz_axis": "along a", "contact_hyperfine_field_T": null}, "Sn5": {"isomer_shift_mm_per_s": 2.22, "quadrupole_splitting_mm_per_s": 1.52, "Vzz_1e21_V_per_m2": -18.1, "asymmetry": 0.3, "Vzz_axis": "along b", "contact_hyperfine_field_T": null}, "Sn6": {"isomer_shift_mm_per_s": 1.99, "quadrupole_splitting_mm_per_s": -2.22, "Vzz_1e21_V_per_m2": 25.8, "asymmetry": 0.49, "Vzz_axis": "along b", "contact_hyperfine_field_T": null}, "Sn7": {"isomer_shift_mm_per_s": 2.14, "quadrupole_splitting_mm_per_s": 1.36, "Vzz_1e21_V_per_m2": -15.3, "asymmetry": 0.68, "Vzz_axis": "along b", "contact_hyperfine_field_T": null}, "Sn8": {"isomer_shift_mm_per_s": 2.23, "quadrupole_splitting_mm_per_s": 2.11, "Vzz_1e21_V_per_m2": -25.4, "asymmetry": 0.05, "Vzz_axis": "along c", "contact_hyperfine_field_T": null}}, "mean_isomer_shift_mm_per_s": 2.11}, "structure": {"cell": {"a": 4.483, "b": 4.557, "c": 18.041}, "sites": [["La", "1a", 0, 0, 0], ["La", "1b", 0, 0.5, 0.4997], ["La", "1c", 0.5, 0, 0.2099], ["La", "1d", 0.5, 0.5, 0.7105], ["Co", "1a", 0, 0, 0.794], ["Sn", "1a", 0, 0, 0.3579], ["Sn", "1a", 0, 0, 0.6523], ["Sn", "1b", 0, 0.5, 0.1584], ["Sn", "1b", 0, 0.5, 0.8618], ["Sn", "1c", 0.5, 0, 0.5496], ["Sn", "1c", 0.5, 0, 0.8608], ["Sn", "1d", 0.5, 0.5, 0.0539], ["Sn", "1d", 0.5, 0.5, 0.352]], "relaxed_in": "r²SCAN", "starting_structure": "a calculated one from the Alexandria database"}, "ground_state": {"method": "r²SCAN", "program": "dft", "energy_above_hull_meV_per_atom": 17, "magnetic_order": "antiferromagnetic"}, "notes_on_the_results": {"notes": ["At Sn1 the calculation gives a contact hyperfine field of size 0.3 T.", "At Sn2 the calculation gives a contact hyperfine field of size 5.2 T.", "At Sn3 the calculation gives a contact hyperfine field of zero.", "At Sn4 the calculation gives a contact hyperfine field of zero.", "At Sn5 the calculation gives a contact hyperfine field of size 2.5 T.", "At Sn6 the calculation gives a contact hyperfine field of size 3.4 T.", "At Sn7 the calculation gives a contact hyperfine field of zero.", "At Sn8 the calculation gives a contact hyperfine field of zero.", "By Löwdin's projections, Sn4's valence shell holds 1.44 s and 2.80 p electrons, of which the p orbital along the axis of Vzz holds 0.76 electrons, and the two across it 1.02 each on average; Sn6's valence shell holds 1.43 s and 2.83 p electrons, of which the p orbital along the axis of Vzz holds 0.77 electrons, and the two across it 1.03 each on average; Sn8's valence shell holds 1.48 s and 2.63 p electrons, of which the p orbital along the axis of Vzz holds 1.09 electrons, and the two across it 0.77 each on average. These counts move charge from anions to cations, so they compare only between sites with like neighbours, and to about 0.03 electron. In our tests such counts followed large changes of a gradient, but not always those of about 10%. In a few test crystals an s electron was worth about +3.6 mm/s of shift, and a p electron −0.4."]}, "run_times": {"this_property": ["r²SCAN single point with electric field gradients, 2 runs (26 atoms, spin-polarised): 1.7 min (80 k-points) and 2.8 min (128 k-points) on 16 vCPUs (AMD EPYC).", "r²SCAN single point (26 atoms, 128 k-points, spin-polarised): 3.5 min on 16 vCPUs (AMD EPYC).", "Together these used 2.2 vCPU-hours."]}}